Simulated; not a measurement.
{"formula": "LiSr3BiO6", "space_group": "C2/c", "property": "Bader charges", "method": {"name": "r²SCAN, with Bader's analysis of the density", "program": "our DFT code", "known_error": "In our tests on over 100 crystals, our DFT code's and VASP's mean charges of an element differed by 0.01 e in the median, and by about 0.3 e at most, in perchlorates, where our DFT code's match a calculation with all the electrons."}, "notes": ["A Bader charge is not an oxidation state: in a salt it's usually smaller, and in an alloy it also counts how the atoms share the space.", "Our own script averages the atoms' charges, and gives any maximum of the density on a bond between two like atoms of a non-metal or metalloid to those atoms.", "The values leave out spin–orbit coupling.", "The remaining notes are on the crystal's structure and ground state.", "The gap in r²SCAN is typically 20 to 30% too narrow, by our tests."], "structure": {"cell": {"a": 9.538, "b": 9.969, "c": 6.882, "beta": 93.45}, "sites": [["Li", "4e", 0, 0.7302, 0.25], ["Sr", "4e", 0, 0.0993, 0.25], ["Sr", "8f", 0.1768, 0.4245, 0.3969], ["Bi", "4c", 0.25, 0.25, 0], ["O", "8f", 0.0623, 0.3537, 0.0424], ["O", "8f", 0.1337, 0.0768, 0.9252], ["O", "8f", 0.2326, 0.3118, 0.7083]], "relaxed_in": "r²SCAN", "starting_structure": "a calculated one from the Materials Project"}, "values": {"mean_charges_e": {"Li": 0.91, "Sr": 1.6, "Bi": 2.51, "O": -1.37}, "mean_basin_volumes_Å3": {"Li": 3.7, "Sr": 16.9, "Bi": 11.9, "O": 16.2}}, "ground_state": {"method": "r²SCAN", "program": "our DFT code", "energy_above_hull_meV_per_atom": 0, "magnetic_order": "none"}, "notes_on_the_results": {"notes": ["The remaining notes are on the crystal's structure and ground state.", "The crystal's relaxation began in space group Cc with 22 atoms in the primitive cell, and ended within 0.03 Å of the higher symmetry of space group C2/c."]}, "run_times": {"this_property": ["Our DFT code, r²SCAN single point with Bader charges (22 atoms, 128 k-points): 23 s on 16 vCPUs (Intel Xeon)."]}}